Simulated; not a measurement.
{"formula": "Mg2MnSbO6", "space_group": "P1", "property": "surface energy and band edges", "of": {"face": "(0 0 1)", "terminations": ["Mg, with 2 O at 0.74 Å beneath it as cut", "Mn, with 3 O at 0.95 Å beneath it as cut"]}, "method": {"name": "r²SCAN+U (U = 1.7 eV on Mn) on a slab", "program": "dft"}, "notes": ["The cut breaks 13.0 Mg–O (2.10 to 2.34 Å) and 13.0 Mn–O (2.00 to 2.31 Å) bonds per nm², for the two new faces together.", "The slab's two sides differ, so its energy and stress are their means, and any pair of numbers is in the order of the terminations.", "In the slab, the orbitals that have a U started from the crystal's own filling. The free atoms were slightly shaken. The outer ions' other fillings weren't searched, and one may lie lower.", "The slab is bare and stoichiometric. A learned potential (PET-OMat) chose its cut and starting positions, from which r²SCAN+U relaxed it, with its middle held.", "The values leave out spin–orbit coupling.", "The remaining notes are on the crystal's structure and ground state.", "In our tests on oxides, the gap in r²SCAN with a U missed measured ones by 0.5 eV on average, and was about as often too wide as too narrow.", "r²SCAN+U can choose the wrong magnetic order, or give one to a crystal that really has none."], "caution": "Some of these results are doubtful; see the notes after them.", "structure": {"cell": {"a": 5.055, "b": 5.168, "c": 5.387, "alpha": 62.7, "beta": 89.8, "gamma": 61.85}, "sites": [["Mg", "1a", 0, 0, 0], ["Mg", "1a", 0.489, 0.0121, 0.4915], ["Mn", "1a", 0.2791, 0.4364, 0.8679], ["Sb", "1a", 0.7853, 0.427, 0.3775], ["O", "1a", 0.0717, 0.2542, 0.1622], ["O", "1a", 0.1757, 0.2538, 0.6681], ["O", "1a", 0.4016, 0.5271, 0.1578], ["O", "1a", 0.5609, 0.5343, 0.6638], ["O", "1a", 0.6958, 0.8909, 0.1874], ["O", "1a", 0.8801, 0.9565, 0.654]], "relaxed_in": "r²SCAN+U (U = 1.7 eV on Mn)", "starting_structure": "a calculated one from the Alexandria database", "slab": {"atoms": 60, "thickness_A": 13.8, "surface_cell": {"a": 5.17, "b": 8.92, "gamma": 87.4}}}, "values": {"mean_surface_energy_J_per_m2": null, "ionisation_energy_eV": null, "electron_affinity_eV": null}, "ground_state": {"method": "r²SCAN+U", "program": "dft", "energy_above_hull_meV_per_atom": 30, "magnetic_order": "antiferromagnetic"}, "notes_on_the_results": {"notes": ["The slab, or the cell that it's set against, may not have kept the crystal's state of spins and orbitals. So its figures are unreliable, and none is given as a value.", "The remaining notes are on the crystal's structure and ground state.", "Learned potentials relaxed some other structures of this formula and put them higher, and DFT didn't calculate them, so one may still be lower."], "on_the_method": {"known_error": "None applies, since it gives no value."}}, "run_times": {"this_property": ["The learned potential PET-OMat, first guess at the structure, which DFT may not use (20 atoms): 13 s on 4 vCPUs (Intel Xeon).", "The learned potential PET-OMat, screening and relaxations of candidate slabs, 6 runs: from 61 s (at most 96 atoms, 1 face) to 4.2 min (at most 96 atoms, 12 faces) on 16 vCPUs, summing to 12 min.", "r²SCAN+U single point, 25 runs (spin-polarised): from 6 s (20 atoms, 48 k-points) to 50 min (100 atoms, 77 k-points, cell with vacuum) on 16 vCPUs, summing to 3.9 h.", "r²SCAN+U relaxation in a fixed cell, 7 runs (spin-polarised): from 39 s (20 atoms, 72 k-points, 6 steps) to 12 min (40 atoms, 480 k-points, 6 steps) on 16 vCPUs, summing to 39 min.", "HSE06 single point with band energies (20 atoms, 32 k-points, bands at 1 k-point, spin-polarised): 80 s on 16 vCPUs (AMD EPYC).", "r²SCAN+U single point with band energies (20 atoms, 32 k-points, bands at 1 k-point, spin-polarised): 26 s on 4 vCPUs (Intel Xeon).", "HSE06 single point (80 atoms, 12 k-points, spin-polarised, cell with vacuum): 6.3 h on 32 vCPUs (Intel Xeon).", "Together these used 276 vCPU-hours.", "These runs were for 5 cuts of its faces together."]}}